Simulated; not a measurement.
{"formula": "TbPO4", "space_group": "I4_1/amd", "property": "the thermal expansion, the Grüneisen parameter, and the volume and bulk modulus when warm", "method": {"name": "quasi-harmonic phonons, starting from the crystal as relaxed in r²SCAN", "program": "The DFT code; the learned potential PET-OMat", "settings": {"functional": "r2SCAN", "axes": false}, "run_in": "r²SCAN", "by_quantity": ["bulk modulus: r²SCAN, Reuss's bound at 300 K", "Grüneisen parameter: r²SCAN, quasi-harmonic to first order, at 300 K", "heat capacity: r²SCAN, quasi-harmonic to first order, at constant pressure, with the electrons' part, if any, at 300 K", "linear thermal expansion: r²SCAN, quasi-harmonic to first order, at 300 K; a mean over directions", "mean linear thermal expansion: r²SCAN, quasi-harmonic to first order; a mean over directions"], "in_general": "Phonons at a few wavevectors are calculated with the crystal pulled and pushed, after relaxing it in the chosen functional. Grüneisen's relation gives the expansion, at the volume of 0 K. Further anharmonicity and magnetic disorder are left out. For 50 simple crystals at 300 K, PBEsol and r²SCAN were typically 5–10% off measurement, and one time in ten a quarter off (Adachi, 2009; Corruccini and Gniewek, 1961; others). The DFT code gives the forces and stresses. Our own scripts take the compliance and the phonons by finite differences, and sum over the modes. Learned potentials, on structures that they relaxed, usually guide the choice of wavevectors and swelling.", "caveats": ["Learned potentials only chose its wavevectors and screened its stability.", "This first-order formula was chosen here over the full quasi-harmonic one because it matched measured expansions better, and this crystal may have been among those compared.", "Our PAW files hold the 4f electrons of Tb in the core, as those of a trivalent ion, so its 4f moments and levels are left out unless a method treats that shell by name."]}, "values": {"mean_linear_thermal_expansion_at_300_K_by_r²SCAN_in_10⁻⁶/K": 4.0, "mean_linear_thermal_expansion_from_300_to_1000_K_by_r²SCAN_in_10⁻⁶/K": 5.0, "mean_Grüneisen_parameter_at_300_K_by_r²SCAN": 0.76, "thermal_pressure_coefficient_at_300_K_by_r²SCAN_in_MPa/K": 1.74, "Reuss_bulk_modulus_at_300_K_by_r²SCAN_in_GPa": "143.3 (and 149.6 at 0 K without vibrations)", "heat_capacity_at_constant_pressure_at_300_K_by_r²SCAN_in_J/(K·mol_of_atoms)": 16.7, "volume_at_300_K_with_vibrations_by_r²SCAN_in_Å³_per_atom": "12.17 (and 12.08 without them)", "mean_linear_thermal_expansion_at_300_K_in_the_full_quasi-harmonic_approximation_by_r²SCAN_in_10⁻⁶/K": 4.1, "share_of_the_positive_part_of_the_expansion_at_300_K_that_modes_with_a_negative_Grüneisen_parameter_cancel_by_r²SCAN_in_%": 15}, "structure": {"origin_choice": 2, "cell": {"a": 6.926, "c": 6.043}, "sites": [["Tb", "4a", 0, 0.75, 0.125], ["P", "4b", 0, 0.25, 0.375], ["O", "16h", 0, 0.0758, 0.2163]], "relaxed_in": "r²SCAN", "starting_structure": "a measured one from the Crystallography Open Database"}, "notes_on_the_results": {"notes": ["Thermal expansion, quasi-harmonic to first order, in the DFT code with r²SCAN. The phonons are frozen waves at 3 special wavevectors, in supercells of up to 48 atoms, with the crystal pulled and pushed by up to 0.8%. As a check, a set that samples the zone more coarsely (2 special wavevectors, in supercells of up to 24 atoms) gives a mean coefficient of 4.1 × 10⁻⁶/K and a mean Grüneisen parameter of 0.79. Both sets were chosen by the learned potential PET-OMat, which gives 5.2 × 10⁻⁶/K for the mean coefficient, on a structure that the potential relaxed and DFT didn't.", "At 300 K the mean linear coefficient is 4.0 × 10⁻⁶/K. The mean coefficient is 1.7 at 100 K, 3.2 at 200 K, 4.5 at 400 K, 4.8 at 500 K, 5.2 at 700 K, 5.5 at 1000 K and 5.6 at 1300 K, and averages 5.0 from 300 to 1000 K. The modes and the stiffness are kept as at 0 K, so a real crystal's coefficient usually rises further when hot.", "At 300 K the coefficient is the mean Grüneisen parameter, 0.76, times the heat capacity, 2.27 J/(K cm³), over three times the bulk modulus, 145.0 GPa by Reuss's bound, all at the volume that zero-point motion gives at 0 K. The first two multiply to the thermal pressure coefficient, by which the pressure rises at fixed volume: 1.74 MPa/K. The full quasi-harmonic approximation, which lets the crystal soften as it swells and here, as a simplification, takes each frequency as a straight line in the strain, gives 4.1 × 10⁻⁶/K, and in insulators tends to overshoot.", "The lowest third of the modes, at 159 cm⁻¹ on average and with 46% of their kinetic energy on Tb, have a Grüneisen parameter of 0.72, and add 1.8 × 10⁻⁶/K to the mean coefficient. For the middle third (385 cm⁻¹, 84% on O) those are 0.90 and 1.8, and for the highest (884 cm⁻¹, 71% on O) 0.56 and 0.4. In the coarser set of wavevectors the parameters differ from these by up to 0.06, and the frequencies by up to 1%. Modes with a negative Grüneisen parameter cancel 15% of what the rest adds. In the coarser set that share is 15%.", "Zero-point motion changes the static crystal's volume by +0.57%, and warming to 300 K by a further +0.20%, which makes 12.17 Å³ per atom. That takes the bulk modulus from the static crystal's 149.6 GPa to 143.3. The heat capacity at 300 K is 16.6 J/(K·mol of atoms) at constant volume, and 16.7 at constant pressure.", "The calculated modes' frequencies follow, in cm⁻¹ at the volume of 0 K, with each one's Grüneisen parameter under an even pressure in brackets. At q = (1/2, 0, 0), which stands for 50.0% of the zone: 39 (−2.44), 80 (0.94), 128 (1.46), 136 (2.36), 137 (2.74), 143 (1.10), 159 (−1.97), 188 (0.41), 195 (2.30), 201 (0.12), 217 (−0.52), 231 (0.42), 275 (1.25), 288 (1.20), 294 (2.30), 299 (1.83), 317 (1.59), 318 (1.06), 349 (0.11), 389 (0.20), 505 (0.40), 514 (0.11), 533 (0.42), 547 (0.29), 557 (0.29), 573 (0.33), 635 (0.51), 646 (0.51), 974 (0.84), 980 (0.83), 982 (0.84), 1012 (0.82), 1019 (0.74), 1042 (0.77), 1068 (0.77), 1105 (0.79). At q = (0, 0, 1/2), which stands for 25.0% of the zone: 2 × 80 (1.23), 2 × 118 (−0.11), 149 (−2.68), 164 (1.10), 2 × 180 (0.50), 182 (0.85), 2 × 203 (2.44), 235 (−0.36), 277 (1.01), 2 × 294 (2.31), 309 (0.70), 337 (−0.15), 2 × 338 (1.08), 393 (0.21), 490 (0.40), 512 (0.58), 2 × 520 (0.16), 2 × 564 (0.30), 655 (0.49), 674 (0.50), 981 (0.85), 982 (0.85), 2 × 990 (0.80), 2 × 1009 (0.76), 1038 (0.80), 1169 (0.69). At q = (1/2, 1/2, 1/2), which stands for 25.0% of the zone: 2 × 120 (2.05), 2 × 130 (2.39), 2 × 167 (−0.20), 2 × 168 (1.17), 2 × 200 (0.93), 2 × 223 (0.44), 2 × 284 (0.79), 2 × 303 (1.39), 2 × 319 (1.37), 2 × 369 (0.15), 2 × 500 (0.52), 2 × 538 (0.19), 2 × 556 (0.25), 2 × 660 (0.53), 2 × 971 (0.84), 2 × 1003 (0.81), 2 × 1012 (0.85), 2 × 1106 (0.71). Here q is in the reciprocal axes of the conventional cell.", "In DFT the crystal is stable at the wavevectors that were calculated, near the volume that zero-point motion gives it, and hasn't been tested elsewhere. It is stable throughout the zone in the learned potential PET-OMat, on a structure that the potential relaxed and DFT didn't. Left out are defects, melting and other changes of phase, and any anharmonicity beyond the modes' shift with strain."]}, "run_times": {"this_calculation": ["The learned potential PET-OMat, relaxation, and quasi-harmonic phonons in supercells (12-atom unit cell): 56 s on 4 vCPUs (AMD EPYC).", "r²SCAN single point, 28 runs: from 7 s (12 atoms, 192 k-points) to 64 s (24 atoms, 36 k-points) on 4 vCPUs, summing to 17 min.", "r²SCAN single point, 24 runs (48 atoms): from 15 s (16 k-points) to 62 s (3×3×3 k-mesh) on 16 vCPUs (AMD EPYC), summing to 14 min.", "Together these used 5.0 vCPU-hours."]}}